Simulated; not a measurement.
{"formula": "MnI2", "space_group": "P-3m1", "property": "a calculation that gave no result", "of": "relaxed structure and ground state", "method": {"name": "AM05", "program": "VASP 6.6.1", "in_general": "The crystal is relaxed with density functional theory in VASP, a plane-wave PAW code, using AM05, a GGA functional, with spin. DFT starts from a learned potential's guess (PET-MAD or PET-OMat) where that lies near the starting structure, and from the starting structure too where the guess goes far. A few collinear magnetic orders are tried wherever a moment survives, and the relaxation keeps the starting symmetry unless such an order lowers it. All this is at 0 K, for perfectly ordered crystals, without zero-point energy, spin–orbit coupling, a Hubbard U or long-range dispersion forces. VASP gives the energies, forces and stresses, and our own optimiser moves the atoms and the cell, with the stress corrected for the finite cutoff."}, "notes": ["Its times may leave out other runs that it had begun."], "structure": {"relaxed_in": null, "starting_structure": "a calculated one from the Materials Project", "before_relaxation": {"space_group": "P-3m1", "cell": {"a": 4.169, "c": 7.146}, "sites": [["Mn", "1a", 0, 0, 0], ["I", "2d", "1/3", "2/3", 0.2309]]}}, "notes_on_the_results": {"notes": ["The electrons did not reach self-consistency."]}, "run_times": {"this_calculation": ["VASP, AM05 single point (3 atoms, 75 k-points, spin-polarised, light settings): 3.6 min on 16 vCPUs (AMD EPYC).", "The learned potential PET-OMat, finite-difference Hessian to precondition DFT's relaxation, 2 runs (3 atoms): 7 to 8 s each on 4 vCPUs (Intel Xeon).", "VASP, AM05 relaxation (3 atoms, 75 k-points, spin-polarised, 10 steps): 12 min on 16 vCPUs (Intel Xeon).", "VASP, AM05 relaxation, with its SCF unconverged, 2 runs (3 atoms, 72 k-points, spin-polarised): 11 min each on 16 vCPUs.", "VASP, check of an input that wasn't run, unfinished: 2 s on 16 vCPUs (AMD EPYC).", "Together these used 10 vCPU-hours."]}}